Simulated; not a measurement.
{"formula": "BaSnF6", "space_group": "R-3", "property": "point defect", "of": {"defect": "Ba vacancy"}, "method": {"name": "r²SCAN supercell at one k-point, searched from several starting structures in PBEsol, corrected for its size, and set against HSE06's band edges", "program": "VASP 6.6.1, with our DFT code for the band edges and the permittivity, and pydefect 0.10.1 for the correction", "known_error": "This sort of defect wasn't checked systematically, but donors' levels deeper than 0.1 eV were 0.4 eV from measured ones on average, and anion vacancies' 0.6 eV; formation energies were 0.5 eV off for Schottky and Frenkel pairs, nearly all in halides, and a like calculation of neutral oxygen vacancies was 0.8 eV off."}, "notes": ["Charges from +2 to −2 were calculated, in a supercell of 64 atoms whose images lie 9.9 Å apart. There, at one mean-value k-point, away from Γ, VASP relaxed 22 defect structures with PBEsol, and then, with r²SCAN, the best at each charge that the defect held. A relaxation stops, often at its first step in the second functional, once it is predicted to gain under 4 meV more in the first or 8 meV in the second, and that gain is counted. One that runs out of steps may have up to 50 meV left. The size correction (after Kumagai and Oba) uses a static permittivity of 8.5 to 8.6 by axis.", "The remaining notes are on the crystal's structure and ground state.", "The gap of a halide in r²SCAN is typically 25 to 35% too narrow, by our tests."], "caution": "Some of these results are doubtful; see the notes after them.", "values": {"stable_charges": null, "transition_levels": null, "formation_energy_with_fermi_level_at_valence_band_top_eV": null, "formation_energy_with_fermi_level_in_mid_gap_eV": null}, "structure": {"cell": {"a": 7.407, "c": 7.383}, "sites": [["Ba", "3a", 0, 0, 0], ["Sn", "3b", 0, 0, 0.5], ["F", "18f", 0.0669, 0.2346, 0.6657]], "relaxed_in": "r²SCAN", "starting_structure": "a calculated one from the Materials Project"}, "ground_state": {"method": "r²SCAN", "program": "our DFT code", "energy_above_hull_meV_per_atom": 0, "magnetic_order": "none"}, "notes_on_the_results": {"notes": ["The band edges are HSE06's, by our DFT code, 7.8 eV apart. Aligned by the mean electrostatic potential, HSE06's valence-band top lies 1.13 eV below r²SCAN's, and its conduction-band bottom 0.34 eV above r²SCAN's, whose gap is 6.38 eV with the supercell's settings. These values leave out spin–orbit coupling, which hardly changes the ground state's gap. Unless it is said below, a deep level stays put while those edges move, so its depth changes by that edge's shift.", "The defect's levels aren't settled, since at a charge of 0 a run didn't finish or didn't settle.", "The study goes on without counting those runs of the defect, so none of the numbers below is settled. As the Fermi level rises through the gap, the defect's charge goes from 0 to −1, then −2. (0/−1) isn't settled: at a charge of 0, a state that holds its hole may be missing. (−1/−2) lies 2.85 eV above the valence-band top and 5.00 eV below the conduction-band bottom: its hole traps itself on a single F (one with 1 Ba and 1 Sn neighbours). That comes from the closed shell's own orbital, counted from the band edge, which avoids the self-interaction that spreads such a carrier. This level moves with that edge, so HSE06's shift is no part of its depth. It isn't known whether the defect can turn positive.", "At a charge of −2, its 12 nearest F (at first 2.80 to 2.92 Å away) move about 0.15 Å outwards. At a charge of −1 the defect has the trapped hole. 90% of its orbital is on one F. The F's bond to Sn, of 1.95 Å, lengthens by 0.32 Å, and its bond to Ba, of 2.80 Å, lengthens by 0.70 Å. The angle between those two bonds closes from 100° to 82°.", "Formation energy, not settled: 0.04 eV with the Fermi level in mid-gap (4.78 eV or less at the valence-band top and −7.81 eV at the conduction-band bottom), under the conditions of growth that favour the defect most, with a chemical potential, counted from the element at 0 K, of −11.67 eV for Ba, in equilibrium with F₂ gas at 1000 K and 1 bar and solid SnF₄ from the Materials Project. Under the conditions that favour it least, it costs 6.05 eV more. Where the energy is below zero, the defect would form until it had moved the Fermi level.", "At a charge of −1 the defect can capture an electron from the conduction-band bottom, which frees 5.00 eV. Its luminescence isn't settled, since its levels aren't, so these numbers are only for information. The atoms then move, by 5.4 amu^½ Å in mass-weighted distance, and give 2.36 eV to phonons, so the emission peaks at 2.63 eV. Of that relaxation, 0.54 eV is the correction for the cell's size, mostly for the ions' polarisation beyond it. The motion and its forces are only those within the cell. By the forces that set off that motion, the phonons' mean energy is 38 meV, and so the Huang–Rhys factor is 63. That makes the band 0.70 eV wide at half its height in the cold, and 0.89 eV at 300 K. The two states' parabolas cross 0.73 eV up, which is the classical barrier to capture without light. Any error in HSE06's gap passes into these energies.", "At a charge of 0 at least one starting structure didn't settle, or rearranged the whole cell, and is left out. At a charge of 0 or above, the vacancy's holes can bond the anions around it in many ways. So further starting structures brought those anions together, or moved one towards the empty site. The most promising new structures, if any, were also relaxed in r²SCAN, and count where it finds them clearly lower. A still lower one isn't ruled out.", "These further numbers aren't settled. By r²SCAN's own states, at 0 and −2, without the trapped one, (0/−2) lies 1.37 eV above the valence-band top."]}, "run_times": {"this_property": ["Our DFT code, r²SCAN single point (8 atoms, 81 k-points): 6 s on 4 vCPUs (AMD EPYC).", "Our DFT code, HSE06 single point (8 atoms, 54 k-points): 15 s on 16 vCPUs (AMD EPYC).", "Our DFT code, r²SCAN single point with band energies (8 atoms, 160 k-points, bands at 4 k-points): 7 s on 4 vCPUs (AMD EPYC).", "Our DFT code, r²SCAN DFPT Γ-point phonons, permittivity and Born charges with their ground state (8 atoms, 81 k-points, further k-points of its own for the field's response): 13 s on 16 vCPUs (AMD EPYC).", "pydefect, finite-size charge corrections, 21 runs: 2 to 4 s each on 4 vCPUs, summing to 52 s.", "Its runs, timed or not, include those on the perfect crystal, and any on an element, but not those behind its hull of competing phases."]}}